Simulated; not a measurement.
{"material": "amorphous SiO₂/largely crystalline HfO₂ with an oxide layer of 75% Mg and 25% B", "family": "dipole layers between amorphous silica and largely crystalline hafnia", "design": {"dopant": "Mg", "codopant": "B", "share": 25}, "added_cations_1e14_per_cm2": {"B": 1.81, "Mg": 5.44}, "method": "Learned potentials made this structure. NEP89 quenched the two films, and PET-MAD relaxed them, and then, with every mass set to 25 u, melted the middle of the stack at 5000 K, held it at 3200 K for 4.5 ps, cooled it to 1400 K in 9 ps and then to 100 K, and relaxed it. r²SCAN at 500 eV (PAW, Γ point, dipole correction) then relaxed it for up to 12 steps, towards 0.12 eV/Å. Atoms tagged 0 stayed where the potentials put them, and those tagged 2 moved as one body. The undoped stacks' and crystalline oxides' values were calculated beforehand in the DFT code, with the same PAW files. A threshold shift is the vacuum step of a blank, which is the same stack with a layer of HfO₂, less this stack's.", "check_against_measurements": "This method missed its check: for six elements, differences between mean shifts were 0.32 V off, where 0.25 was allowed and predicting no change gives 0.44. That supports a large change's direction, and not its size. The other quantities are unchecked.", "limits": "There is no silicon channel, gate metal or fixed charge, and the layer was put at the interface by hand. The potentials have no explicit long-range electrostatics. PET-MAD's energies favour large dipoles more than r²SCAN's do, so it probably exaggerates differences between layers. The slab's free faces can set its gap. The melt's height is fixed by an assumed volume for each oxide, which the added thickness mostly repeats.", "note": "This is one small glass. Its step scatters from glass to glass by 0.6 to 1.2 V, depending on the layer, so only the mean of many is a prediction. A state's shares are as the DFT code divides it among the atoms, and another division would give other shares.", "zero_of_the_shifts": "The blank only adds HfO₂ to HfO₂, which should shift nothing, yet its vacuum step lies 0.26 ± 0.05 V from that of the stack with no layer, for an unknown cause. So the zero of these shifts is unsure by about that much, and those from the blank were mostly more negative than the measured ones. This layer's mean shift is negative from the blank and positive from the stack with no layer, so the calculation doesn't show which way it moves a threshold.", "threshold_shift_of_all_cells_V": {"mean": -0.248, "standard_error": 0.075, "cells": 127, "mean_from_the_stack_with_no_layer": 0.017}, "r2SCAN": {"vacuum_step_hafnia_less_silica_eV": -0.46, "slab_gap_eV": 4.094, "highest_filled_state_shares": {"O": 0.95, "Si": 0.0, "Hf": 0.04, "Mg": 0.01, "B": 0.0}, "lowest_empty_state_shares": {"O": 0.65, "Si": 0.27, "Hf": 0.03, "Mg": 0.04, "B": 0.01}, "threshold_shift_V": -0.642, "largest_force_left_eV_per_angstrom": 0.112, "dopants": {"B": {"effective_coordination_number": 2.95, "oxygen_bond_angstrom": 1.374, "share_of_its_oxygens_on_Si": 0.17, "share_of_its_oxygens_on_Hf": 0.83}, "Mg": {"effective_coordination_number": 4.38, "oxygen_bond_angstrom": 2.027, "share_of_its_oxygens_on_Si": 0.46, "share_of_its_oxygens_on_Hf": 0.62}}, "Si_O_Si_bridges": 41, "oxygens_on_one_Si": 13, "O_O_bonds": 0}, "structure_from_the_learned_potentials": {"cell_angstrom": [10.5, 10.5, 28.0], "elements": "O Si O Si O O Si Si O Si O Si O O O O Si O O O O Si Si O O O Si O O O O O Si O O O O Si O O O O Si O O Si Si Si O O O Si O O Si O O O O O O Si Si O O O O O Si Si Si Si O O O O O Hf O Hf O Hf O O O O Hf O O O Hf O O O Hf Hf O O O O O Hf O O O Hf O O O O O Hf Hf Hf Hf Hf Hf O O Hf O O O O Hf Hf O Hf O O Hf O Hf O O O O Hf Hf Hf O O O O Mg Mg Mg O Mg O O O O B Mg O O B Mg O O", "tags": "11000111100000111010100001100110101010001001010000001100100111111111110012121112111122121221121111122122122212211212212221221212222211112212121111111111111111111", "positions_angstrom": [[0.277, 2.23, 13.877], [5.632, 5.278, 12.294], [5.775, 4.204, 5.471], [0.482, 7.724, 6.114], [7.397, 4.171, 7.481], [2.811, 3.978, 10.014], [5.468, 0.442, 10.313], [2.923, 7.8, 12.029], [2.542, 6.274, 11.567], [7.151, 4.893, 6.034], [1.87, 5.605, 8.349], [2.647, 4.184, 8.36], [4.549, 8.046, 6.372], [10.038, 4.964, 7.346], [7.18, 2.454, 9.608], [5.993, 6.364, 13.532], [6.538, 6.42, 9.685], [0.224, 9.252, 5.57], [7.452, 7.768, 9.745], [6.677, 8.81, 7.485], [5.366, 1.224, 11.617], [1.114, 0.074, 6.022], [10.056, 5.0, 5.714], [2.691, 8.866, 8.275], [0.391, 0.531, 7.39], [1.632, 4.041, 12.513], [2.778, 4.663, 11.514], [0.072, 7.45, 7.69], [1.223, 1.496, 5.241], [10.236, 6.014, 9.861], [1.62, 4.139, 15.064], [8.544, 4.627, 5.21], [2.872, 9.672, 9.661], [0.797, 4.043, 5.234], [4.227, 4.412, 12.283], [3.434, 2.932, 5.525], [6.772, 10.248, 9.712], [5.918, 7.465, 7.003], [4.088, 4.281, 7.624], [10.306, 6.548, 5.232], [4.102, 7.888, 13.105], [8.363, 1.619, 7.576], [0.286, 5.98, 8.37], [9.485, 3.58, 10.336], [2.669, 10.062, 6.076], [8.255, 8.989, 13.152], [9.507, 0.617, 8.198], [7.537, 9.067, 8.83], [5.611, 6.534, 8.295], [2.092, 7.518, 6.062], [8.942, 9.605, 8.303], [4.738, 3.371, 6.428], [8.498, 1.756, 11.991], [9.576, 1.089, 9.771], [7.131, 2.637, 7.965], [1.788, 3.089, 7.488], [7.696, 5.328, 9.972], [5.706, 2.26, 7.198], [6.842, 6.506, 6.066], [8.538, 7.583, 13.95], [4.174, 0.188, 9.422], [8.601, 2.255, 10.489], [5.56, 7.964, 13.77], [5.523, 6.194, 10.928], [5.782, 3.355, 15.717], [3.447, 8.604, 10.744], [6.605, 8.918, 12.959], [1.558, 10.345, 10.171], [1.761, 2.968, 13.893], [9.158, 5.132, 10.698], [1.808, 2.898, 5.85], [3.081, 8.616, 6.71], [3.122, 2.194, 13.783], [1.998, 8.971, 22.786], [9.004, 0.18, 19.18], [5.498, 8.969, 22.782], [3.296, 2.984, 17.654], [0.291, 6.921, 18.712], [0.019, 8.286, 17.016], [3.749, 2.571, 22.348], [1.96, 0.511, 19.002], [3.855, 1.284, 18.612], [0.452, 3.183, 17.585], [0.747, 7.069, 14.455], [3.751, 4.041, 20.957], [7.25, 4.04, 20.966], [1.994, 4.483, 17.134], [2.007, 6.528, 22.731], [6.707, 1.858, 14.15], [0.248, 4.044, 20.97], [7.247, 2.567, 22.353], [9.035, 9.174, 11.791], [5.476, 0.048, 19.13], [8.997, 6.527, 22.738], [9.503, 7.12, 15.673], [0.043, 1.509, 18.617], [2.093, 8.023, 18.437], [8.191, 2.779, 15.647], [3.788, 10.292, 17.156], [2.002, 3.72, 22.778], [7.252, 1.314, 20.767], [5.594, 9.262, 17.076], [3.756, 6.569, 20.772], [0.24, 1.318, 20.772], [0.142, 5.732, 17.02], [5.501, 5.158, 21.254], [0.246, 9.289, 20.972], [7.251, 6.567, 20.776], [5.449, 8.423, 15.295], [3.746, 9.289, 20.966], [8.996, 3.718, 22.786], [5.257, 4.242, 17.478], [9.089, 4.221, 17.156], [3.749, 7.82, 22.359], [8.827, 1.626, 13.945], [0.248, 7.822, 22.366], [8.998, 5.159, 21.262], [8.997, 7.85, 19.098], [5.499, 1.275, 22.718], [7.248, 7.819, 22.362], [3.747, 1.314, 20.766], [0.18, 0.298, 17.095], [7.25, 9.286, 20.968], [5.499, 6.525, 22.732], [1.741, 9.502, 17.101], [0.246, 2.571, 22.356], [9.155, 5.206, 15.1], [5.499, 10.403, 21.249], [0.25, 6.57, 20.78], [8.996, 8.97, 22.79], [1.996, 10.406, 21.255], [5.495, 3.717, 22.779], [7.347, 6.651, 18.601], [1.861, 5.393, 19.052], [5.548, 7.78, 18.317], [9.063, 5.3, 19.028], [1.996, 1.279, 22.723], [8.996, 10.407, 21.256], [7.22, 1.251, 18.69], [2.001, 5.16, 21.256], [3.75, 5.527, 17.06], [8.994, 1.276, 22.729], [7.908, 7.66, 16.81], [5.54, 5.351, 19.172], [4.985, 2.342, 13.174], [7.929, 5.602, 13.58], [0.342, 5.27, 13.683], [7.238, 10.408, 17.172], [3.744, 6.743, 18.762], [9.381, 5.418, 12.253], [7.2, 5.038, 17.25], [1.67, 8.486, 12.805], [8.67, 2.582, 18.343], [6.836, 2.693, 15.228], [8.928, 9.316, 17.695], [6.79, 4.247, 12.574], [1.914, 9.027, 15.161], [1.461, 8.214, 14.183], [10.429, 10.107, 11.02], [5.642, 2.5, 18.486], [8.727, 10.2, 14.18]]}, "structure_after_r2SCAN": {"cell_angstrom": [10.5, 10.5, 28.0], "elements": "O Si O Si O O Si Si O Si O Si O O O O Si O O O O Si Si O O O Si O O O O O Si O O O O Si O O O O Si O O Si Si Si O O O Si O O Si O O O O O O Si Si O O O O O Si Si Si Si O O O O O Hf O Hf O Hf O O O O Hf O O O Hf O O O Hf Hf O O O O O Hf O O O Hf O O O O O Hf Hf Hf Hf Hf Hf O O Hf O O O O Hf Hf O Hf O O Hf O Hf O O O O Hf Hf Hf O O O O Mg Mg Mg O Mg O O O O B Mg O O B Mg O O", "tags": "11000111100000111010100001100110101010001001010000001100100111111111110012121112111122121221121111122122122212211212212221221212222211112212121111111111111111111", "positions_angstrom": [[0.189, 2.043, 13.739], [5.527, 5.189, 12.23], [5.775, 4.204, 5.471], [0.482, 7.724, 6.114], [7.397, 4.171, 7.481], [2.803, 3.896, 9.969], [5.471, 0.45, 10.294], [2.834, 7.712, 11.879], [2.422, 6.188, 11.442], [7.151, 4.893, 6.034], [1.87, 5.605, 8.349], [2.647, 4.184, 8.36], [4.549, 8.046, 6.372], [10.038, 4.964, 7.346], [7.156, 2.433, 9.597], [5.894, 6.267, 13.46], [6.503, 6.412, 9.682], [0.224, 9.252, 5.57], [7.397, 7.768, 9.748], [6.677, 8.81, 7.485], [5.315, 1.253, 11.578], [1.114, 0.074, 6.022], [10.056, 5.0, 5.714], [2.691, 8.866, 8.275], [0.391, 0.531, 7.39], [1.517, 3.9, 12.352], [2.692, 4.584, 11.451], [0.072, 7.45, 7.69], [1.223, 1.496, 5.241], [10.208, 5.994, 9.844], [1.462, 4.056, 14.849], [8.544, 4.627, 5.21], [2.888, 9.672, 9.649], [0.797, 4.043, 5.234], [4.107, 4.369, 12.266], [3.434, 2.932, 5.525], [6.776, 10.263, 9.694], [5.918, 7.465, 7.003], [4.088, 4.281, 7.624], [10.306, 6.548, 5.232], [3.956, 7.731, 13.013], [8.363, 1.619, 7.576], [0.286, 5.98, 8.37], [9.454, 3.539, 10.223], [2.669, 10.062, 6.076], [8.138, 8.869, 12.94], [9.507, 0.617, 8.198], [7.537, 9.067, 8.83], [5.611, 6.534, 8.295], [2.092, 7.518, 6.062], [8.942, 9.605, 8.303], [4.738, 3.371, 6.428], [8.458, 1.721, 11.954], [9.585, 1.063, 9.77], [7.131, 2.637, 7.965], [1.788, 3.089, 7.488], [7.658, 5.316, 9.927], [5.706, 2.26, 7.198], [6.842, 6.506, 6.066], [8.433, 7.442, 13.673], [4.192, 0.166, 9.392], [8.585, 2.216, 10.456], [5.447, 7.87, 13.604], [5.45, 6.123, 10.878], [5.632, 3.332, 15.304], [3.458, 8.528, 10.654], [6.485, 8.784, 12.726], [1.586, 10.357, 10.172], [1.632, 2.837, 13.739], [9.117, 5.075, 10.618], [1.808, 2.898, 5.85], [3.081, 8.616, 6.71], [3.0, 2.073, 13.686], [1.846, 8.907, 22.465], [8.868, 0.117, 18.849], [5.346, 8.905, 22.461], [3.15, 2.974, 17.386], [0.169, 6.936, 18.435], [-0.126, 8.313, 16.734], [3.596, 2.508, 22.027], [1.801, 0.452, 18.669], [3.701, 1.261, 18.3], [0.314, 3.177, 17.353], [0.675, 7.014, 14.206], [3.599, 3.977, 20.636], [7.098, 3.976, 20.645], [1.858, 4.471, 16.889], [1.854, 6.464, 22.409], [6.626, 1.642, 14.03], [0.095, 3.98, 20.648], [7.095, 2.503, 22.031], [8.946, 9.173, 11.611], [5.32, 0.003, 18.804], [8.845, 6.463, 22.416], [9.413, 7.077, 15.416], [-0.106, 1.466, 18.306], [1.962, 8.017, 18.128], [8.052, 2.73, 15.454], [3.626, 10.304, 16.831], [1.849, 3.656, 22.457], [7.1, 1.251, 20.445], [5.415, 9.268, 16.857], [3.604, 6.506, 20.45], [0.088, 1.254, 20.45], [0.032, 5.739, 16.769], [5.348, 5.095, 20.933], [0.093, 9.226, 20.651], [7.099, 6.504, 20.454], [5.345, 8.412, 15.092], [3.594, 9.226, 20.644], [8.844, 3.655, 22.465], [5.112, 4.206, 17.123], [8.964, 4.185, 16.917], [3.597, 7.757, 22.037], [8.742, 1.446, 13.883], [0.096, 7.759, 22.044], [8.846, 5.096, 20.94], [8.843, 7.804, 18.805], [5.347, 1.212, 22.397], [7.096, 7.756, 22.041], [3.595, 1.251, 20.445], [0.049, 0.346, 16.72], [7.098, 9.223, 20.646], [5.347, 6.462, 22.41], [1.586, 9.519, 16.802], [0.094, 2.508, 22.035], [9.086, 5.124, 14.914], [5.347, 10.339, 20.928], [0.098, 6.506, 20.459], [8.844, 8.907, 22.469], [1.844, 10.343, 20.934], [5.343, 3.654, 22.457], [7.198, 6.585, 18.293], [1.74, 5.384, 18.761], [5.421, 7.748, 18.046], [8.902, 5.251, 18.731], [1.844, 1.216, 22.401], [8.844, 10.343, 20.934], [7.086, 1.204, 18.379], [1.849, 5.096, 20.935], [3.612, 5.501, 16.719], [8.842, 1.213, 22.408], [7.806, 7.547, 16.519], [5.372, 5.278, 18.837], [4.88, 2.282, 13.194], [7.827, 5.449, 13.452], [0.258, 5.173, 13.54], [7.095, 10.349, 16.873], [3.615, 6.693, 18.453], [9.306, 5.291, 12.174], [7.047, 4.972, 16.945], [1.544, 8.46, 12.54], [8.535, 2.528, 18.074], [6.725, 2.608, 14.989], [8.74, 9.245, 17.399], [6.677, 4.139, 12.458], [1.783, 9.026, 14.87], [1.344, 8.179, 13.925], [10.485, 10.075, 11.068], [5.512, 2.424, 18.062], [8.612, 10.009, 14.046]]}, "run_times": ["melt and quench of 2 cells with the learned potential PET-MAD, 64 runs (161 atoms): 2,740 to 5,607 s each on 4 vCPUs (AMD EPYC, Intel Xeon).", "r²SCAN relaxation, 128 runs (161 atoms): 110 to 922 s each on 16 vCPUs (AMD EPYC, Intel Xeon).", "HSE06 single point, 4 runs (161 atoms): 529 to 701 s each on 16 vCPUs (AMD EPYC, Intel Xeon)."]}